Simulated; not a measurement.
{"formula": "K2TcF6", "space_group": "P-3m1", "property": "electric field gradients and quadrupole couplings", "method": {"name": "r²SCAN", "program": "dft", "known_error": "In our tests on 74 crystals, none a known magnet or with a U, 83 quadrupole couplings lay typically 10% from the measured ones, but small ones can be far off, and in four salts with nearly degenerate d orbitals Fe's Mössbauer splittings were mostly 1.6 to 3 times too large."}, "notes": ["The gradients are for atoms at rest. Vzz is the tensor's principal value of largest size. A coupling is the size of eQVzz/h, for the isotope's tabulated quadrupole moment Q (Stone, IAEA, INDC(NDS)-0833, 2021).", "The gradients are those of the magnetic state, whose order, uneven filling of the orbitals or slight distortion can give a site a gradient or an asymmetry that the structure's symmetry forbids. Where it makes a site's atoms differ, the largest is given. An NQR line leaves out the hyperfine field of that order, which would split it.", "The remaining notes are on the crystal's structure and ground state.", "r²SCAN can choose the wrong magnetic order, or give one to a crystal that really has none."], "caution": "The crystal's structure or ground state is in some doubt; see the notes after the results.", "values": {"sites": {"K": {"Vzz_1e21_V_per_m2": -0.47, "asymmetry": 0.0, "Vzz_axis": "along c", "isotope": "39K", "quadrupole_coupling_size_MHz": 0.691, "highest_NQR_line_MHz": 0.345}, "Tc": {"Vzz_1e21_V_per_m2": 2.28, "asymmetry": 0.0, "isotope": "99Tc", "quadrupole_coupling_size_MHz": 7.11, "highest_NQR_line_MHz": 1.18}, "F": {"Vzz_1e21_V_per_m2": 10.3, "asymmetry": 0.1}}}, "structure": {"cell": {"a": 5.792, "c": 4.582}, "sites": [["K", "2d", "1/3", "2/3", 0.2934], ["Tc", "1a", 0, 0, 0], ["F", "6i", 0.1625, 0.8375, 0.7696]], "relaxed_in": "r²SCAN", "starting_structure": "a measured one from the Crystallography Open Database"}, "ground_state": {"method": "r²SCAN", "program": "dft", "energy_above_hull_meV_per_atom": 0, "magnetic_order": "antiferromagnetic"}, "notes_on_the_results": {"notes": ["The remaining notes are on the crystal's structure and ground state.", "Without a U, the gap in r²SCAN of a compound with moments on an open d shell can be several times too narrow."]}, "run_times": {"this_property": ["r²SCAN single point with electric field gradients (18 atoms, 192 k-points, spin-polarised): 14 s on 16 vCPUs (AMD EPYC)."]}}